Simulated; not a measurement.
{"formula": "Hf2ON2", "space_group": "I4/mmm", "property": "point defect", "of": {"defect": "F on O's site"}, "method": {"name": "r²SCAN supercell at one k-point, searched from several starting structures in PBEsol, corrected for its size, and set against HSE06's band edges", "program": "VASP 6.6.1, with our DFT code for the band edges and the permittivity, and pydefect 0.10.1 for the correction", "known_error": "Twenty donors' levels were 0.15 eV from measured ones on average, but the seven deeper than 0.1 eV were 0.4 off and the worst 1.4; formation energies were 0.5 eV off for Schottky and Frenkel pairs, nearly all in halides, and a like calculation of neutral oxygen vacancies was 0.8 eV off."}, "notes": ["Charges from +1 to −1 were calculated, in a supercell of 60 atoms whose images lie 10.9 Å apart. There, at one mean-value k-point, away from Γ, VASP relaxed nine defect structures with PBEsol, and then, with r²SCAN, the best at each charge that the defect held. A relaxation stops, often at its first step in the second functional, once it is predicted to gain under 4 meV more in the first or 8 meV in the second, and that gain is counted. One that runs out of steps may have up to 50 meV left. The size correction (after Kumagai and Oba) uses a static permittivity of 6.4 to 15.0 by axis.", "The remaining notes are on the crystal's structure and ground state.", "The gap in r²SCAN is typically 20 to 30% too narrow, by our tests."], "caution": "Some of these results are doubtful; see the notes after them.", "values": {"host_band_gap_eV": 3.02, "stable_charges": [1, 0], "transition_levels": [{"charges": "+1/0", "above_valence_band_eV": 2.99, "below_conduction_band_eV": 0.04, "kind": "shallow donor"}], "formation_energy_with_fermi_level_at_valence_band_top_eV": {"+1": -1.39, "0": 1.6, "-1": 5.12}, "formation_energy_with_fermi_level_in_mid_gap_eV": 0.13, "growth_for_these_energies": {"favours_the_defect": "most", "chemical_potentials_from_elements_at_0_K_eV": {"F": -4.68, "O": -4.59}, "in_equilibrium_with": ["the phases into which the crystal would decompose, in its place", "solid Hf₃O₃N₂ from our own calculations", "solid Hf₇N₈ from OQMD", "solid Hf₄ON₃F₅ (structure by analogy)"]}}, "structure": {"cell": {"a": 3.991, "c": 10.852}, "sites": [["Hf", "4e", 0, 0, 0.179], ["O", "2a", 0, 0, 0], ["N", "4d", 0, 0.5, 0.25]], "relaxed_in": "r²SCAN", "starting_structure": "a calculated one from the Open Quantum Materials Database"}, "ground_state": {"method": "r²SCAN", "program": "our DFT code", "energy_above_hull_meV_per_atom": 46, "magnetic_order": "none"}, "notes_on_the_results": {"notes": ["Aligned by the mean electrostatic potential, HSE06's valence-band top lies 0.43 eV below r²SCAN's, and its conduction-band bottom 0.21 eV above r²SCAN's, whose gap is 2.38 eV with the supercell's settings. These values leave out spin–orbit coupling, which hardly changes the ground state's gap. Unless it is said below, a deep level stays put while those edges move, so its depth changes by that edge's shift.", "The level (+1/0) is shallow: no deeper state of its electron was found by a search that began in PBEsol, and a hydrogen-like model with a calculated band mass of 0.36 free-electron masses binds it by roughly 0.038 eV. No negative state was found to be stable in the gap (though the crossing (+1/−1) lies only 0.23 eV inside the conduction band).", "At a charge of +1, it has 2 Hf at 2.04 Å, where O had 2 Hf at 1.94 Å.", "At a charge of −1 it or the atoms near it can rearrange, but the best such structure that was found misses being stable by 0.50 eV where it comes nearest: it has 2 Hf at 2.16 Å, where O had 2 Hf at 1.94 Å, and lies 1.2 Å off the site.", "These energies put the crystal 43 meV per atom above its competing phases of other formulas, so it is taken as level with them, which narrows the chemical potentials' range or fixes them.", "F₂, N₂ and O₂ are taken as no richer than at 1000 K and 1 bar, and all else is at 0 K. With the Fermi level less than 1.39 eV above the valence-band top its energy is below zero, so it would form until it had pushed the Fermi level back.", "Only the nearest neighbours are listed, so longer bonds may be left out. HSE06 often makes so wide a gap too narrow, by a few tenths of an eV or, in the widest, by over 2 eV, so levels may lie further from one edge or both than is given, and one just inside the true gap may be missed. The edges' error also passes into the formation energies of charged states, and of those with a shallow or localised carrier.", "The remaining notes are on the crystal's structure and ground state.", "The crystal's relaxation began in space group C2/m with 5 atoms in the primitive cell, and ended within 0.03 Å of the higher symmetry of space group I4/mmm.", "The crystal lies 46 meV per atom above another structure of this formula, one from the Materials Project in space group P1."]}, "run_times": {"this_property": ["Our DFT code, r²SCAN single point, 2 runs (5 atoms): 4 s (128 k-points) and 6 s (512 k-points) on 4 vCPUs (AMD EPYC).", "Our DFT code, HSE06 single point with band energies (5 atoms, 128 k-points, bands at 5 k-points): 42 s on 16 vCPUs (AMD EPYC).", "Our DFT code, r²SCAN single point with band energies (5 atoms, 243 k-points, bands at 4 k-points): 5 s on 4 vCPUs (AMD EPYC).", "Our DFT code, r²SCAN DFPT Γ-point phonons, permittivity and Born charges with their ground state (5 atoms, 192 k-points, 768-point k-mesh for the field's response in a reduced basis, 2,160-point k-mesh for the sum of the electric susceptibility): 2.3 min on 16 vCPUs (AMD EPYC).", "pydefect, finite-size charge corrections, 8 runs: 2 to 3 s each on 4 vCPUs, summing to 17 s.", "Its runs, timed or not, include those on the perfect crystal, and any on an element, but not those behind its hull of competing phases."]}}